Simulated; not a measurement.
{"formula": "ScCo4Ga8", "space_group": "I4/mmm", "property": "electric field gradients and quadrupole couplings", "method": {"name": "r²SCAN", "program": "dft", "known_error": "In our tests on 74 crystals, none a known magnet or with a U, 83 quadrupole couplings lay typically 10% from the measured ones, but small ones can be far off, and in four salts with nearly degenerate d orbitals Fe's Mössbauer splittings were mostly 1.6 to 3 times too large."}, "notes": ["The gradients are for atoms at rest. Vzz is the tensor's principal value of largest size. A coupling is the size of eQVzz/h, for the isotope's tabulated quadrupole moment Q (Stone, IAEA, INDC(NDS)-0833, 2021). A site's number counts its element's sites in the structure's order.", "The gradients are those of the magnetic state, whose order, uneven filling of the orbitals or slight distortion can give a site a gradient or an asymmetry that the structure's symmetry forbids. Where it makes a site's atoms differ, the largest is given. An NQR line leaves out the hyperfine field of that order, which would split it.", "The remaining notes are on the crystal's structure and ground state.", "r²SCAN puts the magnetic metals Cr, Fe and Co too low in energy beside many of their compounds, so one that has been made can seem unstable, most of all where that element is among its competing phases."], "caution": "Some of these results are doubtful; see the notes after them.", "structure": {"cell": {"a": 8.339, "c": 5.127}, "sites": [["Sc", "2a", 0, 0, 0], ["Co", "8f", 0.25, 0.25, 0.25], ["Ga", "8i", 0.3344, 0, 0], ["Ga", "8j", 0.2756, 0.5, 0]], "relaxed_in": "r²SCAN", "starting_structure": "a calculated one from the Alexandria database"}, "values": {"sites": {"Sc": {"Vzz_1e21_V_per_m2": 2.67, "asymmetry": 0.0, "isotope": "45Sc", "quadrupole_coupling_size_MHz": 14.2, "highest_NQR_line_MHz": 3.04}, "Co": {"Vzz_1e21_V_per_m2": 0.65, "asymmetry": 0.17, "isotope": "59Co", "quadrupole_coupling_size_MHz": 6.6, "highest_NQR_line_MHz": 1.41}, "Ga1": {"Vzz_1e21_V_per_m2": -6.19, "asymmetry": 0.99, "isotope": "69Ga", "quadrupole_coupling_size_MHz": 25.6, "highest_NQR_line_MHz": 14.7}, "Ga2": {"Vzz_1e21_V_per_m2": 8.35, "asymmetry": 0.82, "Vzz_axis": "at right angles to c", "isotope": "69Ga", "quadrupole_coupling_size_MHz": 34.5, "highest_NQR_line_MHz": 19.1}}}, "ground_state": {"method": "r²SCAN", "program": "dft", "energy_above_hull_meV_per_atom": 56, "magnetic_order": "antiferromagnetic"}, "notes_on_the_results": {"notes": ["By Löwdin's projections, Ga1's p orbital along the axis of Vzz holds 0.85 electrons, and the two across it 0.71 each on average; Ga2's p orbital along the axis of Vzz holds 0.68 electrons, and the two across it 0.83 each on average. These counts move charge from anions to cations, so they compare only between sites with like neighbours, and to about 0.03 electron. In our tests an imbalance of under 0.2 electron followed the gradient poorly.", "At Sc and Co, a coarser mesh of k-points may change the gradient by up to a quarter, or by 0.04 × 10²¹ V/m² where it is small.", "Where the asymmetry is near 1, Vzz's sign and axis say little.", "The remaining notes are on the crystal's structure and ground state.", "DFT often gives a metal weak moments that the real one lacks, so this one's may not be real."]}, "run_times": {"this_property": ["r²SCAN single point with electric field gradients, 2 runs (26 atoms, spin-polarised): 61 s (144 k-points) and 90 s (252 k-points) on 16 vCPUs (Intel Xeon).", "r²SCAN single point (26 atoms, 250 k-points, spin-polarised): 2.3 min on 16 vCPUs (Intel Xeon).", "Together these used 77 vCPU-minutes."]}}